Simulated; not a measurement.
{"material": "amorphous Si₅₂Mg₄₈ oxynitride with 41% N", "family": "silicate glasses and oxynitrides", "design": {"base": "Si", "second": "Mg", "second_percent": 48, "third": null, "third_percent": 0, "fourth": null, "fourth_percent": 0, "nitrogen": 41}, "nominal_atomic_percent": {"Mg": 21.23, "N": 22.87, "O": 32.91, "Si": 22.99}, "method": "One cell of this glass, which learned potentials quenched from the melt and DFT then relaxed. One cell's values scatter about the glass's. Springs kept the hot anions from pairing. So fast a quench leaves more disorder than a real glass has, and the composition may really crystallise or unmix. VASP then calculated the cells in r²SCAN+rVV10 at one k-point, without spin. A cell counts as relaxed if no force is over 0.15 eV/Å. A learned potential proposes how the ions follow a strain or a field, and directions in which it slides are pinned. That can leave one cell's modulus a fifth too high. The moduli are Voigt's averages, an upper bound. Neighbours are counted within 1.32 times the cation's usual distance to its three nearest anions, and their means are over the cations. The mean bond length averages each kind of bond's median. The formation energy is from the elements' crystals and molecules, whose runs had their own cutoff and k-meshes, with no correction. The electrons' responses are plain r²SCAN's. The spectrum is of independent electrons on a finer mesh, with the empty bands raised by HSE06's shift. Tauc's line is fitted where α is 30,000 to 200,000 per cm, and no gap is given where it ends well below the cells' lowest transitions. The index is at 633 nm, from ε∞ in a finite field, with that spectrum's dispersion.", "check_against_measurements": {"summary": "Against measurements on dense films and bulk glasses of oxides and oxynitrides, this method's mean error, and its root-mean-square error in a change, were: density 1% low and 5% (45 cases); Young's modulus 18% low and 21% (29 cases); index 1% high and 3% (34 cases); dielectric constant κ 3% low and 37% (76 cases); Tauc gap 13% low and 23% (31 cases, and 1 with no value). Over amorphous materials of all sorts, they were 1% high and 2% for 50 bond lengths, and 1% high and 13% for 53 coordination numbers. No formation energy or thermal conductivity was compared.", "properties": {"density": {"bar": "met", "least_change_taken_as_resolved": "12%"}, "Young's modulus": {"bar": "missed, with an error in a change of 21% (23% among films), against a bar of 11% and 64% for predicting no change", "least_change_taken_as_resolved": "26%"}, "refractive index": {"bar": "missed, with an error in a change of 4.1% among films, against a bar of 3.5% and 19% for predicting no change", "least_change_taken_as_resolved": "7%"}, "dielectric constant κ": {"bar": "missed, with an error in a change of 37% (45% among films), against a bar of 15% and 90% for predicting no change", "least_change_taken_as_resolved": "45%"}, "Tauc gap": {"bar": "missed, with an error in a change of 23%, against a bar of 9% and 39% for predicting no change", "least_change_taken_as_resolved": "26%"}, "mean bond length": {"bar": "missed, with an error in a change of 2.7% among films, against a bar of 2% and 22% for predicting no change", "least_change_taken_as_resolved": "4%"}, "mean coordination number": {"bar": "missed, with an error in a change of 13% (15% among films), against a bar of 10% and 69% for predicting no change", "least_change_taken_as_resolved": "17%"}}}, "atoms_in_the_cell": {"Mg": 22, "N": 24, "O": 34, "Si": 24}, "density_g_per_cm3": 2.977, "youngs_modulus_gpa": 147.512, "mean_coordination": 4.543, "mean_bond_length_angstrom": 1.91, "formation_energy_ev_per_atom": -2.192, "static_dielectric_constant": 9.901, "refractive_index": 1.791, "tauc_gap_ev": 4.804, "bulk_modulus_gpa": 115.478, "shear_modulus_gpa": 57.304, "electronic_dielectric_constant": 3.139, "hse06_gap_between_levels_at_gamma_ev": 4.307, "failures": [], "structure_from_the_learned_potential": {"cubic_cell_side_angstrom": 10.54, "positions_angstrom": {"Mg": [[0.969, 8.447, 4.79], [7.995, 5.139, 2.188], [2.432, 8.993, 9.295], [8.258, 4.632, 9.62], [2.298, 3.324, 0.662], [2.964, 4.419, 4.057], [5.329, 9.699, 8.433], [2.019, 1.503, 8.221], [8.094, 3.403, 6.407], [8.905, 8.393, 10.213], [6.795, 2.245, 0.359], [6.234, 5.607, 6.474], [10.509, 3.479, 2.921], [6.176, 8.251, 1.165], [0.611, 0.58, 2.869], [3.228, 4.197, 7.255], [0.263, 0.583, 10.398], [6.901, 8.236, 4.031], [5.148, 2.63, 4.943], [10.13, 0.978, 6.089], [3.874, 7.467, 5.816], [7.888, 0.21, 8.924]], "N": [[6.949, 0.984, 2.112], [0.871, 4.214, 4.652], [3.857, 2.604, 8.442], [5.035, 9.283, 2.538], [7.245, 2.056, 4.863], [0.761, 2.458, 6.917], [0.229, 9.006, 2.937], [6.735, 8.961, 9.817], [10.243, 7.419, 1.107], [2.645, 7.922, 1.726], [1.274, 5.08, 7.457], [5.35, 6.59, 9.886], [8.806, 6.588, 3.4], [9.581, 4.556, 0.871], [0.404, 2.065, 1.402], [6.0, 1.36, 9.195], [0.787, 3.071, 9.555], [7.956, 8.84, 2.261], [9.08, 8.98, 8.15], [6.069, 6.081, 2.03], [3.924, 1.835, 0.722], [2.668, 6.713, 9.544], [6.93, 7.108, 7.645], [0.01, 6.792, 5.563]], "O": [[2.642, 6.0, 5.433], [5.494, 6.931, 4.661], [3.563, 5.946, 2.937], [3.577, 0.054, 9.145], [5.467, 1.29, 6.538], [1.502, 5.391, 1.273], [6.48, 10.193, 4.555], [9.225, 4.023, 7.955], [8.21, 8.003, 5.539], [8.479, 3.342, 2.89], [0.788, 10.493, 8.515], [4.09, 8.226, 7.863], [1.218, 9.527, 0.28], [6.251, 3.636, 7.238], [6.792, 9.742, 6.935], [1.134, 7.986, 7.947], [6.508, 4.17, 0.168], [9.11, 0.721, 3.109], [0.277, 9.717, 6.098], [0.056, 6.088, 9.503], [4.389, 5.745, 7.422], [3.881, 4.992, 0.717], [4.692, 1.349, 3.431], [2.713, 2.915, 2.732], [8.294, 1.137, 6.919], [8.055, 5.268, 5.633], [8.661, 2.398, 10.196], [0.769, 1.556, 4.518], [7.976, 6.573, 10.135], [3.083, 2.99, 5.554], [5.101, 4.434, 4.251], [9.018, 10.386, 0.373], [2.653, 0.082, 2.57], [2.976, 8.695, 4.421]], "Si": [[8.327, 10.43, 1.852], [5.496, 5.374, 0.552], [3.382, 9.074, 2.885], [1.025, 8.499, 1.49], [9.391, 7.925, 2.579], [1.318, 6.437, 8.562], [5.159, 5.844, 3.453], [10.084, 2.985, 0.269], [1.423, 2.769, 5.381], [2.929, 6.229, 1.396], [8.973, 6.498, 5.082], [4.294, 1.43, 9.705], [7.824, 8.408, 7.106], [5.471, 2.352, 7.857], [6.788, 7.336, 9.295], [7.932, 1.927, 3.362], [0.275, 3.686, 8.02], [4.134, 6.766, 8.679], [0.035, 5.842, 0.571], [3.461, 1.556, 2.299], [0.107, 9.262, 7.635], [6.955, 0.669, 5.946], [5.777, 0.136, 3.119], [1.098, 5.559, 5.709]]}}, "structure_relaxed_by_dft": {"cubic_cell_side_angstrom": 10.523, "positions_angstrom": {"Mg": [[0.98, 8.43, 4.781], [7.997, 5.119, 2.19], [2.431, 8.991, 9.266], [8.241, 4.62, 9.592], [2.294, 3.32, 0.668], [2.955, 4.429, 4.043], [5.317, 9.697, 8.439], [2.034, 1.495, 8.206], [8.087, 3.406, 6.392], [8.896, 8.38, 10.191], [6.8, 2.243, 0.355], [6.222, 5.599, 6.465], [10.518, 3.428, 2.942], [6.169, 8.225, 1.167], [0.603, 0.568, 2.87], [3.232, 4.188, 7.246], [0.27, 0.58, 10.373], [6.877, 8.227, 4.025], [5.107, 2.623, 4.944], [10.11, 0.974, 6.073], [3.873, 7.467, 5.81], [7.876, 0.209, 8.913]], "N": [[6.931, 0.983, 2.107], [0.87, 4.216, 4.653], [3.856, 2.612, 8.436], [5.029, 9.262, 2.538], [7.228, 2.06, 4.861], [0.767, 2.449, 6.907], [0.227, 8.988, 2.932], [6.729, 8.953, 9.81], [10.222, 7.405, 1.099], [2.64, 7.909, 1.724], [1.288, 5.072, 7.443], [5.341, 6.583, 9.883], [8.801, 6.568, 3.393], [9.549, 4.543, 0.855], [0.405, 2.044, 1.4], [5.993, 1.353, 9.182], [0.8, 3.069, 9.546], [7.934, 8.817, 2.261], [9.068, 8.969, 8.128], [6.07, 6.052, 2.027], [3.917, 1.84, 0.733], [2.666, 6.691, 9.557], [6.908, 7.106, 7.631], [0.001, 6.79, 5.57]], "O": [[2.636, 6.018, 5.406], [5.484, 6.921, 4.649], [3.562, 5.931, 2.901], [3.559, 0.071, 9.131], [5.451, 1.303, 6.526], [1.495, 5.378, 1.255], [6.469, 10.182, 4.556], [9.218, 4.013, 7.934], [8.189, 8.004, 5.519], [8.477, 3.328, 2.89], [0.798, 10.473, 8.489], [4.067, 8.228, 7.876], [1.211, 9.495, 0.257], [6.256, 3.643, 7.243], [6.77, 9.739, 6.942], [1.149, 7.97, 7.932], [6.503, 4.154, 0.149], [9.09, 0.707, 3.112], [0.286, 9.701, 6.077], [0.056, 6.078, 9.48], [4.375, 5.749, 7.407], [3.881, 4.957, 0.7], [4.673, 1.345, 3.437], [2.693, 2.917, 2.737], [8.284, 1.136, 6.904], [8.031, 5.261, 5.622], [8.653, 2.382, 10.168], [0.745, 1.573, 4.496], [7.969, 6.562, 10.114], [3.082, 2.991, 5.547], [5.081, 4.424, 4.249], [9.013, 10.354, 0.374], [2.637, 0.078, 2.573], [2.974, 8.688, 4.424]], "Si": [[8.306, 10.405, 1.847], [5.492, 5.354, 0.549], [3.377, 9.054, 2.883], [1.026, 8.484, 1.484], [9.375, 7.911, 2.576], [1.323, 6.421, 8.55], [5.147, 5.83, 3.441], [10.071, 2.977, 0.272], [1.42, 2.768, 5.374], [2.926, 6.222, 1.346], [8.953, 6.49, 5.073], [4.29, 1.445, 9.699], [7.807, 8.401, 7.089], [5.467, 2.356, 7.853], [6.776, 7.329, 9.281], [7.914, 1.919, 3.361], [0.286, 3.676, 8.012], [4.129, 6.758, 8.676], [0.021, 5.828, 0.566], [3.441, 1.555, 2.302], [0.113, 9.242, 7.614], [6.939, 0.671, 5.939], [5.76, 0.136, 3.116], [1.097, 5.564, 5.7]]}}, "run_times": ["melt and quench on the learned potential PET-MAD-S 1.6 (with VASP's single points, to correct its pressure), 6 runs (97 to 104 atoms): 2,839 to 9,139 s each on 4 vCPUs (AMD EPYC, Intel Xeon).", "r²SCAN+rVV10 relaxation in VASP, 6 runs (97 to 104 atoms): 233 to 349 s each on 16 vCPUs (AMD EPYC).", "r²SCAN response to a field in VASP, 4 runs (97 to 104 atoms): 422 to 968 s each on 16 vCPUs (AMD EPYC, Intel Xeon).", "r²SCAN+rVV10 force constants in VASP, 4 runs (97 to 104 atoms): 415 to 769 s each on 16 vCPUs (AMD EPYC, Intel Xeon).", "r²SCAN+rVV10 elastic constants in VASP, 6 runs (97 to 104 atoms): 726 to 830 s each on 16 vCPUs (AMD EPYC).", "HSE06 levels in VASP, 4 runs (97 to 104 atoms): 73 to 125 s each on 16 vCPUs (AMD EPYC, Intel Xeon).", "r²SCAN optical spectrum in VASP, 4 runs (97 to 104 atoms): 267 to 725 s each on 16 vCPUs (AMD EPYC)."]}